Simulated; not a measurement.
{"formula": "LiGaBr4", "space_group": "P2_1/c", "property": "spin–orbit splittings at the band edges", "method": {"name": "r²SCAN with spin–orbit coupling", "program": "dft", "known_error": "In our tests on 11 semiconductors with no atom heavier than tellurium, r²SCAN's split-off energies were typically 5% under the measured ones (in Carrier and Wei, arXiv:cond-mat/0403409), while its gaps are usually too narrow, and its spin splittings have had only one test against measurement (Sakano et al., arXiv:1205.3005)."}, "notes": ["The bands, and so the gap, were made self-consistent with spin–orbit coupling, with no atom moved.", "The crystal has an inversion, which with time reversal keeps every level twofold, so no band's spins are split.", "The remaining notes are on the crystal's structure and ground state.", "The gap of a halide in r²SCAN+rVV10 is typically 25 to 35% too narrow, by our tests."], "values": {"r²SCAN_gap_without_the_coupling_eV": 4.01, "r²SCAN_gap_with_the_coupling_eV": 3.87, "valence_top_at": "Γ", "conduction_bottom_at": "Γ", "valence_spin_splitting_meV": 0, "valence_spin_splitting_coefficient_α_eV_Å": 0, "conduction_spin_splitting_meV": 0, "conduction_spin_splitting_coefficient_α_eV_Å": 0}, "structure": {"cell": {"a": 7.38, "b": 6.736, "c": 13.48, "beta": 92.85}, "sites": [["Li", "4e", 0.1482, 0.0088, 0.3733], ["Ga", "4e", 0.2984, 0.1772, 0.5998], ["Br", "4e", 0.0632, 0.1745, 0.187], ["Br", "4e", 0.1892, 0.6474, 0.067], ["Br", "4e", 0.3122, 0.1726, 0.945], ["Br", "4e", 0.4315, 0.6867, 0.8052]], "relaxed_in": "r²SCAN+rVV10", "starting_structure": "a calculated one from the Materials Project"}, "ground_state": {"method": "r²SCAN+rVV10", "program": "dft", "energy_above_hull_meV_per_atom": 0, "magnetic_order": "none"}, "notes_on_the_results": {"notes": ["Without the coupling, neither edge is a threefold level that lies clear of the other bands, so no split-off energy is given."]}, "run_times": {"this_property": ["r²SCAN single point (24 atoms, 18 k-points): 14 s on 4 vCPUs (AMD EPYC).", "r²SCAN single point (24 atoms, 60 k-points): 12 s on 16 vCPUs (AMD EPYC).", "r²SCAN single point with band energies, 4 runs (24 atoms, 18 k-points): from 7 s (bands at 10 k-points) to 17 s (bands at 66 k-points) on 16 vCPUs (AMD EPYC), summing to 42 s.", "r²SCAN+SOC single point with band energies (24 atoms, 18 k-points, with a search for the band edges over many further k-points): 22 s on 16 vCPUs (AMD EPYC).", "Together these used 21 vCPU-minutes."]}}